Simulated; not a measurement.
{"formula": "RuIrO4", "space_group": "Cmmm", "property": "Mössbauer parameters", "of": {"nucleus": "193Ir"}, "method": {"name": "r²SCAN", "program": "dft", "known_error": "These runs use the DFT code's usual PAW data, as the ground state did."}, "notes": ["The hyperfine field rests on the calculated magnetic order, leaves out its orbital and dipolar parts, which can be as large, and isn't given as a value. It has hardly been tested at this nucleus, and may be several times off.", "Spin–orbit coupling is left out, which can move the gradients at and beside Ir. In our tests it moved some heavy elements' by next to nothing, and Bi's in Bi₂Se₃ by over half.", "The gradients are those of the magnetic state, whose order, uneven filling of the orbitals or slight distortion can give a site a gradient or an asymmetry that the structure's symmetry forbids.", "The remaining notes are on the crystal's structure and ground state.", "Without a U, r²SCAN can turn an insulating oxide or halide with moments into a metal.", "The magnetic orders were compared without spin–orbit coupling, which is strong on Ru, and can change which is lowest.", "r²SCAN can give a metal moments that are too large, or that the real one lacks, and can choose the wrong order."], "structure": {"cell": {"a": 6.348, "b": 6.344, "c": 3.137}, "sites": [["Ru", "2a", 0, 0, 0], ["Ir", "2c", 0.5, 0, 0.5], ["O", "4h", 0.1919, 0, 0.5], ["O", "4i", 0, 0.307, 0]], "relaxed_in": "r²SCAN", "starting_structure": "a calculated one from the Open Quantum Materials Database"}, "values": {"sites": {"Ir": {"isomer_shift_mm_per_s": -0.83, "quadrupole_splitting_mm_per_s": -2.37, "Vzz_1e21_V_per_m2": -14.0, "asymmetry": 0.79, "Vzz_axis": "along c", "contact_hyperfine_field_T": null}}}, "ground_state": {"method": "r²SCAN", "program": "dft", "energy_above_hull_meV_per_atom": 0, "magnetic_order": "antiferromagnetic"}, "notes_on_the_results": {"notes": ["The parameters are for atoms at rest. Velocities are for the γ ray of 73 keV. The splitting has the sign of eQVzz, for the ground level's tabulated quadrupole moment Q of +751 mb (Stone, IAEA, INDC(NDS)-0833, 2021).", "At Ir the calculation gives a contact hyperfine field of zero.", "By Löwdin's projections in the DFT code, Ir's d orbitals hold 7.02 electrons, and dxy + dx²−y² − (dxz + dyz)/2 − dz² is 0.00, with z along the axis of Vzz. These counts move charge from anions to cations, so they compare only between sites with like neighbours, and to about 0.03 electron. A positive imbalance makes Vzz more positive, but uneven p orbitals, which aren't counted, often outweigh it.", "The isomer shift is against Ir metal, from the density at the nucleus by a straight line that is fitted to the measured shifts of 7 sites. So few sites make the known error itself unsure, and five of them are complex ions, which we calculated in salts of our own choice."]}, "run_times": {"this_property": ["r²SCAN single point with electric field gradients (12 atoms, 1,400 k-points, spin-polarised): 82 s on 16 vCPUs (Intel Xeon).", "r²SCAN single point with electric field gradients on a coarser k-mesh as a check (12 atoms, 672 k-points, spin-polarised): 1.9 min on 4 vCPUs (Intel Xeon).", "r²SCAN single point (12 atoms, 720 k-points, spin-polarised): 30 s on 16 vCPUs (AMD EPYC).", "Together these used 37 vCPU-minutes."]}}